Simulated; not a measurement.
{"formula": "BaSr2Bi2", "space_group": "P-3m1", "property": "lattice thermal conductivity", "of": {"temperature_K": 300}, "method": {"name": "the phonons' Boltzmann equation with three-phonon, four-phonon and isotope scattering, and wave-like tunnelling between branches, on forces from r²SCAN+rVV10", "program": "The DFT code, phono3py 4.13 and FourPhonon 1.3, with our own scripts for the force constants", "known_error": "In our test of r²SCAN near 300 K on 44 crystals that are bonded in three dimensions, it lay typically 13% above single crystals' measured values and 50% above polycrystals', and one in ten was off by a factor of 2."}, "notes": ["The crystal is taken as perfectly ordered, and any mixing of its elements on one kind of site, as in a solid solution, would usually lower the conductivity, and greatly if their masses differ widely.", "The conductivity is a mean over directions, for the perfect lattice as it is at 0 K, whether or not that survives to this temperature.", "The force constants were fitted to the forces in 114 randomly displaced supercells, with Born charges found by perturbation theory with r²SCAN.", "The strongest bonds set the cubic forces' share, which says little of a loosely held atom.", "The carriers' medians are weighted by the heat that each mode carries, and that of the free path needn't be the product of the other two. These medians follow whichever modes still carry the heat, so more scattering can raise them.", "Branches are counted from the lowest at each wavevector.", "The phonons' mesh has 2,475 wavevectors, and a listed mode's share of the heat is that of all its equivalent wavevectors together. The modes nearest Γ also stand for the longer waves that the mesh misses, so their shares, and those of the lowest frequencies, depend on the mesh.", "Tunnelling between branches is in the conductivity, and is left out of the shares of the heat and of the medians.", "Wavevectors q are in the reciprocal axes of the conventional cell.", "The vibrations are calculated without spin–orbit coupling, which can shift them with such heavy atoms.", "The remaining notes are on the crystal's structure and ground state.", "Without spin–orbit coupling, the gap in r²SCAN+rVV10 of a compound of Pb, Bi or Po can be far wider than the real one, as it is in PbTe and Bi₂Te₃.", "With spin–orbit coupling a gap in r²SCAN+rVV10 is usually too narrow, so it needn't be nearer the real one than the gap without."], "values": {"conductivity_W_per_m_K": 1.5, "conductivity_by_axis_W_per_m_K": {"a": 1.4, "b": 1.4, "c": 1.7}, "isotopically_pure_conductivity_W_per_m_K": 1.5, "conductivity_in_100_nm_grains_W_per_m_K": 1.1, "conductivity_by_axis_within_one_100_nm_grain_W_per_m_K": {"a": 0.98, "b": 0.98, "c": 1.2}, "frequency_below_which_heat_is_carried_in_100_nm_grains_cm-1": {"50%": 35, "90%": 63}, "percent_of_heat_by_the_lowest_three_branches_in_100_nm_grains": 74, "lattice_thermal_diffusivity_mm2_per_s": 1.6, "isochoric_heat_capacity_MJ_per_m3_K": 0.93, "heat_carriers": {"median_free_path_nm": 25, "median_speed_km_per_s": 1.7, "median_lifetime_ps": 13, "percent_of_heat_capacity_that_carries_half_the_heat": 1.5}, "frequency_below_which_heat_is_carried_cm-1": {"50%": 26, "90%": 57}, "percent_of_heat_by_frequency_cm-1": {"0 to 10": 9, "10 to 20": 27, "20 to 30": 19, "30 to 40": 14, "40 to 50": 14, "50 to 60": 8, "60 to 70": 3, "over 70": 5}, "percent_of_heat_by_branch": {"1": 25, "2": 29, "3": 28, "4": 6, "5": 6, "6": 2, "7 to 15": 6}, "modes_that_carry_the_most_heat": [{"branch": 2, "at": "q = (1/15, 0, 1/11)", "equivalent_wavevectors": 6, "frequency_cm-1": 10, "speed_km_per_s": 1.8, "lifetime_ps": 280, "percent_of_heat": 4.3}, {"branch": 3, "at": "q = (1/15, 0, 0)", "equivalent_wavevectors": 6, "frequency_cm-1": 14, "speed_km_per_s": 2.9, "lifetime_ps": 75, "percent_of_heat": 3.9}, {"branch": 3, "at": "q = (0, 1/15, 1/11)", "equivalent_wavevectors": 6, "frequency_cm-1": 18, "speed_km_per_s": 3.0, "lifetime_ps": 78, "percent_of_heat": 3.5}, {"branch": 3, "at": "q = (0, 0, 1/11)", "equivalent_wavevectors": 2, "frequency_cm-1": 7, "speed_km_per_s": 2.0, "lifetime_ps": 250, "percent_of_heat": 1.6}, {"branch": 2, "at": "q = (1/15, 0, 0)", "equivalent_wavevectors": 6, "frequency_cm-1": 9, "speed_km_per_s": 1.9, "lifetime_ps": 68, "percent_of_heat": 1.6}, {"branch": 1, "at": "q = (1/15, 0, 1/11)", "equivalent_wavevectors": 6, "frequency_cm-1": 7, "speed_km_per_s": 1.7, "lifetime_ps": 100, "percent_of_heat": 1.5}, {"branch": 2, "at": "q = (1/15, 0, 2/11)", "equivalent_wavevectors": 6, "frequency_cm-1": 16, "speed_km_per_s": 1.8, "lifetime_ps": 110, "percent_of_heat": 1.4}, {"branch": 1, "at": "q = (1/15, 1/15, 1/11)", "equivalent_wavevectors": 12, "frequency_cm-1": 13, "speed_km_per_s": 2.0, "lifetime_ps": 39, "percent_of_heat": 1.3}], "heat_capacity_weighted_anharmonic_linewidth_percent_of_frequency": 2.2, "cubic_forces_at_classical_thermal_displacements_percent_of_harmonic": 21, "four_phonon_percent_of_heat_carrying_phonons_scattering": 7, "tunnelling_percent_of_conductivity": 4}, "structure": {"cell": {"a": 5.523, "c": 8.289}, "sites": [["Ba", "1a", 0, 0, 0], ["Sr", "2d", "1/3", "2/3", 0.3486], ["Bi", "2d", "1/3", "2/3", 0.768]], "relaxed_in": "r²SCAN+rVV10", "starting_structure": "a calculated one from the Alexandria database"}, "ground_state": {"method": "r²SCAN+rVV10", "program": "dft", "energy_above_hull_meV_per_atom": 6, "magnetic_order": "none"}, "notes_on_the_results": {"notes": ["The conductivity would be 8% higher without four-phonon scattering, and unchanged in the relaxation-time approximation.", "Our own correction for the longest sound waves, which phono3py's mesh samples poorly, gives 9% of the conductivity.", "The grains' walls are taken to scatter every phonon. The conductivity in grains includes 0.07 W/(m K) of tunnelling, which was calculated again with the walls' scattering added to the modes' widths. The values by axis within one grain include tunnelling.", "Tunnelling isn't calculated again for the mean values without four-phonon scattering and with one isotope of each element, but is held at 0.06 W/(m K).", "By the fitted force constants, the lowest optical mode at Γ is 52 cm⁻¹, moving the atoms mostly perpendicular to c, with 81% of its kinetic energy on Bi and 19% on Sr; and the lowest mode of the waves that double the cell, at L, is 25 cm⁻¹, with 60% of its kinetic energy on Bi, 25% on Sr and 15% on Ba. Under 40 cm⁻¹ the fit can be off by tens of cm⁻¹, and can hide a weak instability. A mode can be low because its atoms are heavy, so these shares needn't show which atom is held most loosely.", "A separate calculation of its harmonic spectrum, by frozen waves, found no imaginary mode at its own wavevectors."]}, "run_times": {"this_property": ["Drawing of randomly displaced supercells: 1 s on 4 vCPUs (AMD EPYC).", "r²SCAN+rVV10 single point, 64 runs: from 9 s (25 atoms, 2×2×2 k-mesh) to 26 s (30 atoms, 2×2×2 k-mesh) on 16 vCPUs (AMD EPYC), summing to 13 min.", "r²SCAN+rVV10 single point, 54 runs: from 15 s (20 atoms, 6 k-points) to 30 s (25 atoms, 6 k-points) on 4 vCPUs (AMD EPYC), summing to 20 min.", "r²SCAN DFPT permittivity and Born charges with their ground state (5 atoms, 144 k-points, 384-point k-mesh for the density and further k-points of its own for the field's response): 26 s on 16 vCPUs (AMD EPYC).", "phono3py and FourPhonon, phonon Boltzmann transport with three-phonon scattering and randomly sampled four-phonon processes, after a fit of force constants to given forces (5 atoms, 2,475 three-phonon q-points): 2.2 min on 16 vCPUs (Intel Xeon).", "Together these used 5.6 vCPU-hours."]}}